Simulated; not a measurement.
{"formula": "Y2Pt2In", "space_group": "Cmmm", "property": "electric field gradients and quadrupole couplings", "method": {"name": "r²SCAN", "program": "dft", "known_error": "These runs use's own PAW data, which differ from the ground state's."}, "notes": ["The gradients are for atoms at rest. Vzz is the tensor's principal value of largest size. A coupling is the size of eQVzz/h, for the isotope's tabulated quadrupole moment Q (Stone, IAEA, INDC(NDS)-0833, 2021).", "Spin–orbit coupling is left out, which can move the gradients at and beside Pt and In. In our tests it moved some heavy elements' by next to nothing, and Bi's in Bi₂Se₃ by over half.", "We haven't compared a gradient at Pt with measurement, so the known error doesn't cover it."], "caution": "Some of these results are doubtful; see the notes after them.", "structure": {"cell": {"a": 4.184, "b": 14.761, "c": 3.685}, "sites": [["Y", "4i", 0, 0.1379, 0], ["Pt", "4j", 0, 0.3133, 0.5], ["In", "2c", 0.5, 0, 0.5]], "relaxed_in": "r²SCAN", "starting_structure": "a calculated one from the Alexandria database"}, "values": {"sites": {"Y": {"Vzz_1e21_V_per_m2": 4.35, "asymmetry": 0.48}, "Pt": {"Vzz_1e21_V_per_m2": 37.4, "asymmetry": 0.84, "Vzz_axis": "along c"}, "In": {"Vzz_1e21_V_per_m2": -19.1, "asymmetry": 0.27, "isotope": "115In", "quadrupole_coupling_size_MHz": 356, "highest_NQR_line_MHz": 59.0}}}, "ground_state": {"method": "r²SCAN", "program": "dft", "energy_above_hull_meV_per_atom": 62, "magnetic_order": "none"}, "notes_on_the_results": {"notes": ["By Löwdin's projections in the DFT code, Pt's d orbitals hold 9.07 electrons, and dxy + dx²−y² − (dxz + dyz)/2 − dz² is −0.03, with z along the axis of Vzz. These counts move charge from anions to cations, so they compare only between sites with like neighbours, and to about 0.03 electron. A positive imbalance makes Vzz more positive, but uneven p orbitals, which aren't counted, often outweigh it.", "The gradient at Pt is what is left of large parts that cancel.", "At Y and In, a coarser mesh of k-points may change the gradient by up to a quarter, or by 0.04 × 10²¹ V/m² where it is small.", "Where the asymmetry is near 1, Vzz's sign and axis say little.", "The remaining notes are on the crystal's structure and ground state.", "Another structure of this formula, one built by analogy with a form of Ce₂Pt₂In, in space group P4/mbm, lies 32 meV per atom below the crystal."]}, "run_times": {"this_property": ["r²SCAN single point with electric field gradients (5 atoms, 3,528 k-points): 60 s on 4 vCPUs (Intel Xeon).", "r²SCAN single point with electric field gradients on a coarser k-mesh as a check (5 atoms, 1,650 k-points): 23 s on 4 vCPUs (Intel Xeon).", "r²SCAN single point (5 atoms, 768 k-points): 33 s on 4 vCPUs (Intel Xeon).", "Together these used 7.7 vCPU-minutes."]}}